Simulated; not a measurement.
{"formula": "Ga2TeS4", "space_group": "I4/m", "property": "point defect", "of": {"defect": "N on S's site"}, "method": {"name": "HSE06 supercell at one k-point, with the atoms held where r²SCAN+rVV10 left them after a search in PBEsol, and corrected for its size", "program": "VASP 6.6.1, with our DFT code for the band gap and the permittivities, and pydefect 0.10.1 for the correction", "known_error": "Only two deep acceptors' levels were checked, which were 0.06 and 0.13 eV deeper than measured; it binds localised holes less deeply than our study in r²SCAN, by up to 2 eV in the widest gaps."}, "notes": ["Charges from +1 to −1 were calculated, in a supercell of 56 atoms whose images lie 11.9 Å apart. There, at one mean-value k-point, away from Γ, VASP relaxed nine defect structures with PBEsol, and then, with r²SCAN+rVV10, the best at each charge that the defect held. A relaxation stops, often at its first step in the second functional, once it is predicted to gain under 4 meV more in the first or 8 meV in the second, and that gain is counted. One that runs out of steps may have up to 50 meV left. The size correction (after Kumagai and Oba) uses a static permittivity of 8 to 21 by axis.", "VASP then ran HSE06 on four of the defect's structures and on the perfect cell, with the atoms held. Those are the states that were stable in r²SCAN or might become so, and the hybrid hasn't tested any other charge. The valence-band top is the perfect cell's highest level, moved by r²SCAN's step from its k-point to the true top, and the gap of 2.6 eV is HSE06's by our DFT code. These values leave out spin–orbit coupling, which hardly changes the ground state's gap.", "Only the nearest neighbours are listed, so longer bonds may be left out.", "The remaining notes are on the crystal's structure and ground state.", "The gap in r²SCAN+rVV10 is typically 20 to 30% too narrow, by our tests."], "caution": "Some of these results are doubtful; see the notes after them.", "values": {"host_band_gap_eV": 2.59, "stable_charges": [0, -1], "further_charges_may_be_stable": true, "transition_levels": [{"charges": "0/-1", "above_valence_band_eV": 0.55, "below_conduction_band_eV": 2.04}]}, "structure": {"cell": {"a": 7.246, "c": 6.138}, "sites": [["Ga", "4d", 0, 0.5, 0.25], ["Te", "2a", 0, 0, 0], ["S", "8h", 0.1662, 0.333, 0]], "relaxed_in": "r²SCAN+rVV10", "starting_structure": "a calculated one from the Alexandria database"}, "ground_state": {"method": "r²SCAN+rVV10", "program": "our DFT code", "energy_above_hull_meV_per_atom": 8, "magnetic_order": "none"}, "notes_on_the_results": {"notes": ["As the Fermi level rises through the gap, the defect's charge goes from 0 to −1. (0/−1) lies 0.55 eV above the valence-band top and 2.04 eV below the conduction-band bottom. No positive state was found to be stable in the gap (but no starting structure put a second hole into the first one's distortion).", "Counting from the valence-band top, the study from r²SCAN+rVV10's energies, in the same gap, has (0/−1) at 0.67 eV. That study's energy at a charge of 0 isn't plain r²SCAN's, whose self-interaction tends to spread a carrier. The trapped hole's energy is taken from its orbital, as calculated in the same structure without that carrier.", "At a charge of −1, it has 2 Ga at 1.91 Å and 1 Te at 2.05 Å, where S had 2 Ga at 2.30 Å and 1 Te at 2.70 Å, and lies 0.5 Å off the site. At a charge of 0, with one unpaired electron and 65% of the atoms' spin on one Te, it has 2 Ga at 1.95 Å and 1 Te at 1.98 Å, where S had 2 Ga at 2.30 Å and 1 Te at 2.70 Å, and lies 0.6 Å off the site.", "With self-interaction taken out, the study in r²SCAN traps a hole 0.67 eV from the valence-band top, at a charge of 0. Methods can differ by half an eV or more on such a carrier, even on one structure.", "HSE06 often makes so wide a gap too narrow, by a few tenths of an eV or, in the widest, by over 2 eV, so levels may lie further from one edge or both than is given, and one just inside the true gap may be missed."]}, "run_times": {"this_property": ["Our DFT code, r²SCAN single point, 2 runs (7 atoms): 8 s (4×4×4 k-mesh) and 10 s (256 k-points) on 4 vCPUs (AMD EPYC).", "Our DFT code, r²SCAN single point with band energies, 4 runs (7 atoms, 4×4×4 k-mesh): from 7 s (bands at 36 k-points) to 12 s (bands at 79 k-points) on 4 vCPUs (AMD EPYC), summing to 35 s.", "Our DFT code, HSE06 single point with band energies (7 atoms, 4×4×4 k-mesh, bands at 4 k-points): 46 s on 16 vCPUs (AMD EPYC).", "Our DFT code, r²SCAN single point with band energies (7 atoms, 108 k-points, bands at 4 k-points): 7 s on 4 vCPUs (AMD EPYC).", "Our DFT code, r²SCAN DFPT Γ-point phonons, permittivity and Born charges with their ground state (7 atoms, 96 k-points, further k-points of its own for the field's response): 15 s on 16 vCPUs (AMD EPYC).", "pydefect, finite-size charge corrections, 39 runs: 2 to 6 s each on 4 vCPUs, summing to 2.4 min.", "Its runs, timed or not, include those on the perfect crystal, and the semilocal search for the defect's structures."]}}